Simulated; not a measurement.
{"title": "GeH₄(g) → GeH₃* + H*, at two neighbouring rebonded atoms at a step's foot (bare Si and bare Si) on Si(001)-2×1 with rebonded SB steps", "sort": "dissociative adsorption", "process": "epitaxy on Si from the vapour, or its doping, pretreatment or contamination", "equation": "GeH₄(g) → GeH₃* + H*", "surface": "Si(001)-2×1 with rebonded SB steps: a strip of the top layer, three dimers long, that repeats every eight surface spacings. The steps cross its dimer rows, and the lower terrace's first atoms are bonded to their edges. It is clean. The site is two neighbouring rebonded atoms at a step's foot (Si and Si), which are bare. In the equation, * marks a group on the surface.", "molecules": ["germane"], "series": [{"series": "dissociative adsorption, as the face changes (reaction: GeH₄(g) → GeH₃* + H*; crystal: Si; cover of the other sites: none)", "what_changes": "the face", "here": "(001)-2×1 with rebonded SB steps, at two neighbouring rebonded atoms at a step's foot (bare Si and bare Si)"}, {"series": "dissociative adsorption, as the reaction changes (crystal: Si; face: (001)-2×1 with rebonded SB steps; cover of the other sites: none; at two neighbouring rebonded atoms at a step's foot (bare Si and bare Si))", "what_changes": "the reaction", "here": "GeH₄(g) → GeH₃* + H*"}, {"series": "dissociative adsorption, as the cover of the other sites changes (reaction: GeH₄(g) → GeH₃* + H*; crystal: Si; face: (001)-2×1 with rebonded SB steps; at two neighbouring rebonded atoms at a step's foot (bare Si and bare Si))", "what_changes": "the cover of the other sites", "here": "none"}, {"series": "dissociative adsorption, as the site changes (reaction: GeH₄(g) → GeH₃* + H*; crystal: Si; face: (001)-2×1 with rebonded SB steps; cover of the other sites: none)", "what_changes": "the site", "here": "at two neighbouring rebonded atoms at a step's foot (bare Si and bare Si)"}], "method": {"slab": "The slab has 7 atomic layers, and was built at the bulk's r²SCAN+rVV10 lattice constants. Its lowest two layers are held, as is the underside's ending of H. The top's reconstruction and cover were chosen, and weren't tested against others. For this record DFT relaxed all but the 128 held atoms of the slab's 268 (Si₂₀₄H₆₄), in a periodic cell of 15.37 by 30.75 Å at 90° (4.73 nm²) that is 25 Å high.", "dft": "Plane-wave PAW DFT in our DFT code, with a cutoff of 510 eV (around which the plane waves fade out), the single k-point (0.25, 0.25), Gaussian smearing of 0.02 eV and a dipole correction. Each gas is one molecule in a box, at the same cutoff. Structures were converged on r²SCAN+rVV10's own forces, to 0.03 eV/Å unless a doubt says otherwise, by our optimiser, in which a learned potential only chooses the next point. Each energy is then a single point with a search for lower electronic states, magnetic ones included. The values in HSE06-D3(BJ), rev-vdW-DF2 and RPBE are such single points on r²SCAN+rVV10's structures, and not those methods' own minima or saddles. RPBE has no dispersion term, so can put a state that dispersion binds, as it does a large adsorbed molecule, far too high. The values on a finer k-mesh are single points on the same structures.", "search": "Paths were searched with the potential PET-MAD (PET-MAD-S 1.6, learned from r²SCAN without spin), with D3(BJ) added. From 2 choices of reacting atoms it relaxed 101 poses with the bonds half made, tried to climb from 7 of them to saddles, and drove the bonds from 10 other starts, and found 9 paths, repeats included. 3 of the lowest paths were then tried in DFT. The record gives one that runs downhill from the gas if there is one, and otherwise the lowest, preferring those without side reactions. Each saddle has a negative curvature in DFT, and was followed down on both sides. A lower path, or another reaction altogether, may exist. Any barrier between the gas and the path's start wasn't searched for in DFT.", "zero_point_terms": "They are harmonic, from the vibrations of 12 atoms at and around the reacting bonds, with all the others held. Each is for r²SCAN+rVV10's own states, and needn't suit a method whose value is between others.", "warnings": "The optimiser's points go through the program's interface for dynamics, which can warn of a trajectory's energy whenever the search jumps to an unrelated structure. A real change of electronic state at a given structure shows against its single point, and is then listed as a doubt."}, "known_errors": ["This sort of step missed our check against measurements. Against 3 measured activation energies of hydrides' and HCl's sticking on Si(001) and Ge(001), with zero-point terms added and the lowest of our mechanisms for each, r²SCAN+rVV10 was off by 0.33 eV on average (98% of their mean size), and too low in each. On the same structures the error was 0.26 eV (77%) in HSE06-D3(BJ), 0.21 eV (62%) in rev-vdW-DF2, 0.19 eV (57%) in RPBE. An apparent activation energy of sticking is only a rough measure of the saddle's energy from the gas.", "In 94 random steps of this kind, a second search with two to four times the tries found a path more than 0.1 eV lower, or one with no barrier, in 6, where barriers averaged 1.0 eV. Six slower ones hadn't ended, and neither search can find a mechanism that wasn't among its routes.", "On our structures, mostly of non-metals, VASP's single points repeated 133 of r²SCAN+rVV10's barriers to 0.008 eV on average (1% of their mean size), and 159 reaction energies to 0.012 eV (1%). A finer k-mesh moved such values by under 0.01 eV on average (under 1%), and by 0.17 eV at most.", "Energies are electronic ones, extrapolated to no smearing, with no zero-point, thermal or entropy terms and no spin–orbit coupling. They hold for this slab and coverage, and the slab's size wasn't varied for this case."], "doubts": ["Some of these results are doubtful; see the notes after them."], "reacting_bonds": {"site_and_mechanism": "GeH₃ goes to a surface Si atom and H to the other", "bonds_to_form": ["Ge269–Si24", "H270–Si23"], "bonds_to_break": ["Ge269–H270"]}, "outcome": "One saddle was found on the path.", "values": [{"quantity": "barrier", "definition": "The energy of the saddle less that of the adsorbed complex. The path itself starts 0.05 eV above the latter, and no barrier between those two was calculated.", "eV": {"r²SCAN+rVV10": 0.22, "HSE06-D3(BJ)": 0.31, "rev-vdW-DF2": 0.22, "RPBE": 0.08, "r²SCAN+rVV10 on a finer k-mesh": 0.23}, "agreement": "The slab's 3 methods with dispersion span 0.09 eV, or 41% of r²SCAN+rVV10's value.", "zero_point_term_to_add_eV": {"r²SCAN+rVV10": -0.04}}, {"quantity": "saddle's energy from the gas", "definition": "The energy of the saddle less that of the reactants apart. It's negative where the saddle lies below the gas's level.", "eV": {"r²SCAN+rVV10": -0.32, "HSE06-D3(BJ)": -0.38, "rev-vdW-DF2": -0.28, "RPBE": 0.07, "r²SCAN+rVV10 on a finer k-mesh": -0.32}, "agreement": "The slab's 3 methods with dispersion agree on the sign, and span 0.10 eV, or 31% of r²SCAN+rVV10's value. RPBE, without dispersion, has the opposite sign to r²SCAN+rVV10.", "zero_point_term_to_add_eV": {"r²SCAN+rVV10": -0.02}}, {"quantity": "reverse barrier", "definition": "The energy of the saddle less that of the path's end.", "eV": {"r²SCAN+rVV10": 2.25, "HSE06-D3(BJ)": 2.25, "rev-vdW-DF2": 2.0, "RPBE": 1.98, "r²SCAN+rVV10 on a finer k-mesh": 2.25}, "agreement": "The slab's 3 methods with dispersion span 0.25 eV, or 11% of r²SCAN+rVV10's value.", "zero_point_term_to_add_eV": {"r²SCAN+rVV10": -0.08}}, {"quantity": "adsorption energy", "definition": "The energy of the adsorbed complex less that of the reactants apart. It's negative where the gas binds, before it reacts. Only places near the reacting sites were searched.", "eV": {"r²SCAN+rVV10": -0.55, "HSE06-D3(BJ)": -0.69, "rev-vdW-DF2": -0.5, "RPBE": -0.02, "r²SCAN+rVV10 on a finer k-mesh": -0.55}, "agreement": "The slab's 3 methods with dispersion agree on the sign, and span 0.19 eV, or 35% of r²SCAN+rVV10's value.", "zero_point_term_to_add_eV": {"r²SCAN+rVV10": 0.03}}, {"quantity": "reaction energy", "definition": "The energy of the path's end less that of the reactants apart. It's negative where the step releases energy. The product is the minimum in which this path ends, and may not be the lowest.", "eV": {"r²SCAN+rVV10": -2.57, "HSE06-D3(BJ)": -2.63, "rev-vdW-DF2": -2.28, "RPBE": -1.91, "r²SCAN+rVV10 on a finer k-mesh": -2.57}, "agreement": "The slab's 3 methods with dispersion agree on the sign, and span 0.35 eV, or 14% of r²SCAN+rVV10's value. RPBE, without dispersion, has the same sign as r²SCAN+rVV10.", "zero_point_term_to_add_eV": {"r²SCAN+rVV10": 0.07}}], "rate_constants": {"about": "log₁₀ of rates in s⁻¹ over one saddle at one site, by harmonic transition-state theory. Each takes its method's energies, and r²SCAN+rVV10's quantum vibrations of the atoms that the zero-point terms cover, with those under 50 cm⁻¹ raised to that. The spread is that of the methods with dispersion. It isn't the whole error, since tunnelling, other paths, anharmonic motion and the other atoms' entropy are left out. None is given where a barrier is too low for the theory, or from a molecule that the method binds by under 3kT. They haven't been checked against measurements, and aren't rates of growth or etching.", "tables": [{"of": "From the gas over the saddle. It's for a free site and an ideal gas at 1 Torr, and holds while adsorbed molecules mostly desorb again. None is given where they would mostly fill the site.", "rates": [{"celsius": 400, "log10_per_second": {"r²SCAN+rVV10": null, "HSE06-D3(BJ)": null, "rev-vdW-DF2": 4.4, "RPBE": 1.8}}, {"celsius": 600, "log10_per_second": {"r²SCAN+rVV10": 4.3, "HSE06-D3(BJ)": 4.6, "rev-vdW-DF2": 4.0, "RPBE": 2.0}, "spread_in_decades": 0.6}, {"celsius": 800, "log10_per_second": {"r²SCAN+rVV10": 4.1, "HSE06-D3(BJ)": 4.3, "rev-vdW-DF2": 3.8, "RPBE": 2.2}, "spread_in_decades": 0.5}, {"celsius": 1000, "log10_per_second": {"r²SCAN+rVV10": 3.9, "HSE06-D3(BJ)": 4.2, "rev-vdW-DF2": 3.8, "RPBE": 2.4}, "spread_in_decades": 0.4}]}, {"of": "From the adsorbed complex over the saddle. The molecule can desorb instead, so this doesn't rank gases by how readily they react.", "rates": [{"celsius": 400, "log10_per_second": {"r²SCAN+rVV10": 10.6, "HSE06-D3(BJ)": 9.9, "rev-vdW-DF2": 10.6, "RPBE": null}, "spread_in_decades": 0.7}, {"celsius": 600, "log10_per_second": {"r²SCAN+rVV10": 10.9, "HSE06-D3(BJ)": 10.4, "rev-vdW-DF2": 10.9, "RPBE": null}, "spread_in_decades": 0.5}, {"celsius": 800, "log10_per_second": {"r²SCAN+rVV10": 11.1, "HSE06-D3(BJ)": 10.7, "rev-vdW-DF2": 11.1, "RPBE": null}, "spread_in_decades": 0.4}, {"celsius": 1000, "log10_per_second": {"r²SCAN+rVV10": 11.3, "HSE06-D3(BJ)": 10.9, "rev-vdW-DF2": 11.3, "RPBE": null}, "spread_in_decades": 0.4}]}, {"of": "Backwards from the path's end over the saddle.", "rates": [{"celsius": 400, "log10_per_second": {"r²SCAN+rVV10": -3.6, "HSE06-D3(BJ)": -3.6, "rev-vdW-DF2": -1.8, "RPBE": -1.6}, "spread_in_decades": 1.8}, {"celsius": 600, "log10_per_second": {"r²SCAN+rVV10": 0.2, "HSE06-D3(BJ)": 0.2, "rev-vdW-DF2": 1.6, "RPBE": 1.7}, "spread_in_decades": 1.4}, {"celsius": 800, "log10_per_second": {"r²SCAN+rVV10": 2.5, "HSE06-D3(BJ)": 2.5, "rev-vdW-DF2": 3.7, "RPBE": 3.8}, "spread_in_decades": 1.2}, {"celsius": 1000, "log10_per_second": {"r²SCAN+rVV10": 4.2, "HSE06-D3(BJ)": 4.2, "rev-vdW-DF2": 5.1, "RPBE": 5.2}, "spread_in_decades": 0.9}]}]}, "notes": ["HSE06-D3(BJ)'s values are less sure, since the program warned of the surface before the step, the saddle, the path's end and the adsorbed complex (dispersion reference change).", "In rev-vdW-DF2 the atoms' moments differ much from r²SCAN+rVV10's in the path's end.", "In RPBE the atoms' moments differ much from r²SCAN+rVV10's in the path's end."], "states": {"about": "All of these are r²SCAN+rVV10's, unless a key names another method. An atom's number is its place in the cell, and a bonded neighbour is any atom within about 1.3 times the sum of the covalent radii, which at a saddle can be a mere contact. Energies count from the surface before the step, with any arriving gas far away. An imaginary wavenumber is from DFT's curvature along a direction that the optimiser's model gave, so its size is a lower limit. Stiff vibrations are the harmonic ones above 1300 cm⁻¹, of the atoms around the reacting bonds alone. Bader's charges are left out where their basins were doubtful, and on a slab with covalent bonds between like atoms, where their signs can mislead. Löwdin's are on another scale, and are too positive by the electrons that their orbitals miss, as their mean shows. Atoms' moments are Hirshfeld's. A slab's gap and edges are those of the whole thin slab at its k-points, surface states and underside included, so they aren't the material's own. Those points omit Γ, so they can overstate even the slab's gap, and serve only to compare states. Where a molecule has no bound empty level, its LUMO is a state of its box. The dipole is the whole cell's, and is positive where its positive end is on top.", "in_order": [{"state": "the surface before the step", "is": "a minimum", "bonded_neighbours_Å": {"Si23": "Si54 2.35, Si55 2.35, Si27 2.47", "Si24": "Si55 2.41, Si56 2.42, Si28 2.52"}, "loewdin_charges_e": {"Si23": 0.2, "Si24": -0.1, "mean of all atoms": 0.04}, "gap_eV": {"r²SCAN+rVV10": 0.39, "HSE06-D3(BJ)": 0.65}, "band_edges_from_the_vacuum_eV": {"r²SCAN+rVV10": {"highest_filled": -5.05, "lowest_empty": -4.66}, "HSE06-D3(BJ)": {"highest_filled": -5.15, "lowest_empty": -4.49}}, "dipole_e_Å": -0.39}, {"state": "the arriving gas", "is": "a molecule of GeH₄", "lengths_Å": {"Ge269–H270": 1.52}, "stiff_vibrations_per_cm": [2165, 2175, 2176, 2176], "bonded_neighbours_Å": {"Ge269": "H270 1.52, H273 1.52, H272 1.52, H271 1.52", "H270": "Ge269 1.52"}, "loewdin_charges_e": {"Ge269": 0.39, "H270": -0.04, "mean of all atoms": 0.04}, "homo_lumo_gap_eV": {"r²SCAN+rVV10": 8.5, "HSE06-D3(BJ)": 8.66}}, {"state": "the adsorbed complex", "is": "a minimum off the path, the lowest that was found with the gas whole, which may lie at another site", "energy_eV": -0.55, "lengths_Å": {"Ge269–H270": 1.64, "H270–Si24": 1.77, "Ge269–Si24": 3.08}, "stiff_vibrations_per_cm": [1583, 2169, 2207, 2222], "bonded_neighbours_Å": {"Si24": "H270 1.77, Si55 2.37, Si56 2.38, Si28 2.50", "Ge269": "H273 1.51, H271 1.51, H272 1.52, H270 1.64", "H270": "Ge269 1.64, Si24 1.77"}, "loewdin_charges_e": {"Si24": 0.22, "Ge269": 0.52, "H270": -0.06, "mean of all atoms": 0.04}, "gap_eV": {"r²SCAN+rVV10": 0.34, "HSE06-D3(BJ)": 0.62}, "dipole_e_Å": -0.05, "other_bonds_since_the_reactants": "Si1–Si57, Si3–Si59 and Si24–H270 formed, and Si2–Si57 and Si4–Si59 parted"}, {"state": "the path's start", "is": "a minimum", "energy_eV": -0.5, "lengths_Å": {"Ge269–Si24": 4.47, "H270–Si23": 1.79, "Ge269–H270": 1.62}}, {"state": "the saddle", "is": "a saddle", "energy_eV": -0.32, "lengths_Å": {"Ge269–Si24": 3.21, "H270–Si23": 1.74, "Ge269–H270": 1.72}, "angles_deg": {"H270–Ge269–Si24": 69, "Ge269–H270–Si23": 173}, "imaginary_wavenumber_per_cm": 86, "stiff_vibrations_per_cm": [1349, 2102, 2144, 2178], "bonded_neighbours_Å": {"Si23": "H270 1.74, Si55 2.36, Si54 2.41, Si27 2.50", "Si24": "Si55 2.37, Si56 2.43, Si28 2.50", "Ge269": "H273 1.52, H272 1.52, H271 1.53, H270 1.72", "H270": "Ge269 1.72, Si23 1.74"}, "loewdin_charges_e": {"Si23": 0.18, "Si24": -0.08, "Ge269": 0.41, "H270": -0.08, "mean of all atoms": 0.04}, "gap_eV": {"r²SCAN+rVV10": 0.4, "HSE06-D3(BJ)": 0.67}, "dipole_e_Å": -0.17}, {"state": "the path's end", "is": "a minimum", "energy_eV": -2.57, "lengths_Å": {"Ge269–Si24": 2.37, "H270–Si23": 1.49, "Ge269–H270": 3.95}, "stiff_vibrations_per_cm": [2116, 2132, 2142, 2160], "bonded_neighbours_Å": {"Si23": "H270 1.49, Si55 2.39, Si54 2.40, Si27 2.50", "Si24": "Ge269 2.37, Si55 2.38, Si56 2.39, Si28 2.47", "Ge269": "H271 1.52, H273 1.53, H272 1.53, Si24 2.37", "H270": "Si23 1.49"}, "loewdin_charges_e": {"Si23": 0.17, "Si24": 0.07, "Ge269": 0.26, "H270": -0.04, "mean of all atoms": 0.04}, "moments_muB": {"cell": 0.0, "Si21": -0.31, "Si22": 0.25, "Si1": 0.14, "Si3": -0.12}, "gap_eV": {"r²SCAN+rVV10": 0.38, "HSE06-D3(BJ)": 0.63}, "dipole_e_Å": -0.26}]}, "structures": {"about": "Positions in Å of the reacting groups and the atoms that hold them, with the vacuum along +z. The slab is periodic in its plane, so two bonded atoms may be printed a cell apart. The minima and saddles are r²SCAN+rVV10's.", "the path's start": "Si23 7.70 10.66 13.42; Si24 11.47 10.42 14.02; Si27 7.74 13.17 13.57; Si28 11.48 12.91 13.61; Si54 5.65 9.83 12.54; Si55 9.71 9.82 12.49; Si56 13.33 9.81 12.57; Ge269 7.79 8.65 15.82; H270 7.82 10.11 15.11; H271 6.31 8.36 15.98; H272 8.50 7.71 14.86; H273 8.52 8.87 17.13", "the saddle": "Si23 7.76 10.64 13.53; Si24 11.38 10.47 13.88; Si27 7.75 13.13 13.56; Si28 11.47 12.95 13.60; Si54 5.69 9.82 12.60; Si55 9.65 9.82 12.39; Si56 13.33 9.80 12.59; Ge269 9.49 9.68 16.36; H270 8.56 10.21 15.01; H271 8.20 9.53 17.16; H272 10.10 8.30 16.15; H273 10.38 10.68 17.08", "the path's end": "Si23 7.68 10.57 13.72; Si24 11.50 10.53 13.72; Si27 7.74 13.06 13.58; Si28 11.47 13.00 13.57; Si54 5.72 9.85 12.54; Si55 9.59 9.80 12.50; Si56 13.43 9.82 12.50; Ge269 11.56 9.72 15.95; H270 7.71 10.07 15.12; H271 10.31 10.16 16.69; H272 11.63 8.19 15.93; H273 12.79 10.26 16.66"}, "notes_on_the_results": {"doubts": ["Each slab's structure was made without spin, and wasn't made again where a single point found a lower state, to keep the steps buckled. ", "By the adsorbed complex, Si1–Si57 formed, and Si2–Si57 and Si4–Si59 parted too. The equation doesn't show that, and the energies include it.", "The single point of the path's end has a force of 0.20 eV/Å, where the run that made its structure had 0.02. That run had no spin, and the single point has moments."]}, "run_times": ["relaxations with the learned potential PET-MAD and D3(BJ) (268 atoms): 100 s on 8 vCPUs (AMD EPYC).", "r²SCAN+rVV10 relaxation in our DFT code, with the learned potential PET-MAD choosing the steps, 6 runs (268 to 273 atoms): 208 to 767 s each on 16 vCPUs (AMD EPYC).", "a run of our DFT code that needed more memory, 11 runs (268 to 273 atoms): 147 to 284 s each on 16 vCPUs (AMD EPYC).", "r²SCAN+rVV10 single point in our DFT code, with a search for lower electronic states, 10 runs (268 to 273 atoms): 359 to 1,863 s each on 32 vCPUs (AMD EPYC, Intel Xeon).", "search for the step's paths with the learned potential PET-MAD and D3(BJ) (273 atoms): 3,525 s on 16 vCPUs (AMD EPYC).", "r²SCAN+rVV10 relaxation of a molecule in our DFT code, with the learned potential PET-MAD choosing the steps (5 atoms): 18 s on 8 vCPUs (AMD EPYC).", "r²SCAN+rVV10 single point of a molecule in our DFT code, with a search for lower electronic states, 2 runs (5 atoms): 19 to 27 s each on 8 vCPUs (AMD EPYC).", "r²SCAN+rVV10 search for saddles and their ends in our DFT code, with the learned potential PET-MAD choosing the steps (273 atoms): 2,633 s on 16 vCPUs (AMD EPYC).", "rev-vdW-DF2 single point of a molecule in our DFT code, with a search for lower electronic states (5 atoms): 11 s on 8 vCPUs (AMD EPYC).", "RPBE single point of a molecule in our DFT code, with a search for lower electronic states (5 atoms): 6 s on 8 vCPUs (AMD EPYC).", "HSE06-D3(BJ) single point of a molecule in our DFT code, with a search for lower electronic states (5 atoms): 16 s on 8 vCPUs (AMD EPYC).", "rev-vdW-DF2 single point in our DFT code, with a search for lower electronic states (268 atoms): 178 s on 32 vCPUs (AMD EPYC).", "RPBE single point in our DFT code, with a search for lower electronic states (268 atoms): 358 s on 16 vCPUs (AMD EPYC).", "HSE06-D3(BJ) single point in our DFT code, with a search for lower electronic states (268 atoms): 55 s on one H200.", "a run of our DFT code that needed more memory, 2 runs (268 to 273 atoms): 499 to 600 s each on 60 vCPUs (AMD EPYC, Intel Xeon).", "rev-vdW-DF2 single points on 3 structures in our DFT code, with a search for lower electronic states (273 atoms): 975 s on 32 vCPUs (Intel Xeon).", "RPBE single points on 3 structures in our DFT code, with a search for lower electronic states (273 atoms): 3,562 s on 16 vCPUs (Intel Xeon).", "HSE06-D3(BJ) single points on 3 structures in our DFT code, with a search for lower electronic states (273 atoms): 18,440 s on 32 vCPUs (Intel Xeon).", "r²SCAN+rVV10 single points on 3 structures in our DFT code, with a search for lower electronic states (273 atoms): 8,515 s on 32 vCPUs (AMD EPYC).", "r²SCAN+rVV10 force constants by finite differences in our DFT code, 4 runs (268 to 273 atoms): 1,181 to 3,219 s each on 16 vCPUs (AMD EPYC).", "r²SCAN+rVV10 force constants by finite differences in our DFT code (5 atoms): 53 s on 8 vCPUs (AMD EPYC)."]}